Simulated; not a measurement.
{"formula": "La2MgNiO6", "space_group": "C2/m", "property": "large polarons", "method": {"name": "r²SCAN+U (U = 2.4 eV on Ni), by Fröhlich's model and Feynman's solution of it, from the band masses, the Born charges and the vibrations at Γ", "program": "dft", "known_error": "In our tests on six simple semiconductors and halides, the electrons' coupling lay within 20% of the value that follows from measurements in five (listed by Devreese, arXiv:cond-mat/0004497) and was half of it in CuCl (whose measured phonon we took from memory), and holes, edges of d or f bands and compounds of Pb, Bi or Po weren't tested."}, "notes": ["Masses are in electron masses, at the polar phonons' energy from each band edge, and α is the Fröhlich coupling. The model leaves out short-range forces, which can trap a carrier whatever its α.", "Here k is in the reciprocal vectors of the cell that is given.", "The remaining notes are on the crystal's structure and ground state.", "In a compound of low-spin Fe, Co or Ni without moments, the gap in r²SCAN+U can be too wide as well as too narrow."], "structure": {"cell": {"a": 9.404, "b": 5.417, "c": 5.49, "beta": 125.39}, "sites": [["La", "4i", 0.2491, 0, 0.7461], ["Mg", "2a", 0, 0, 0], ["Ni", "2d", 0, 0.5, 0.5], ["O", "4i", 0.2603, 0, 0.2005], ["O", "8j", 0.032, 0.2585, 0.2935]], "relaxed_in": "r²SCAN+U (U = 2.4 eV on Ni)", "starting_structure": "a calculated one from the Alexandria database"}, "values": {"electron_frohlich_coupling": 2.17, "electron_polaron_binding_meV": 119, "electron_polaron_mass_m_e": 1.9, "hole_frohlich_coupling": 3.4, "hole_polaron_binding_meV": 191, "hole_polaron_mass_m_e": null, "mean_longitudinal_polar_phonon_meV": 53}, "ground_state": {"method": "r²SCAN+U", "program": "dft", "energy_above_hull_meV_per_atom": 0, "magnetic_order": "none"}, "notes_on_the_results": {"notes": ["ε∞ is 6.00 and ε₀ is 22.8, and 1/ε∞ − 1/ε₀, as a mean over directions, is 0.123. The longitudinal polar modes that screen most lie between 29 and 87 meV.", "Electrons, at the zone-boundary point k = (1, 0, 0): the conductivity mass is 1.2, and α uses ⟨√m⟩² = 1.2. Summed over the polar modes, α is 2.17, and with a mean phonon of 53 meV the length √(ħ/2mω) is 7.8 Å. The polaron is bound by 119 meV, and its mass is 1.9. Another valley at the zone-boundary point k = (0.5, 0.5, −0.5), 0.07 eV further from the gap, is left out.", "Holes, at Γ: the conductivity mass is 2.6, and α uses ⟨√m⟩² = 2.9. Summed over the polar modes, α is 3.40, and with a mean phonon of 53 meV the length √(ħ/2mω) is 4.9 Å. The polaron is bound by 191 meV, and its mass is 7.2. With the band's anisotropy, the coupling adds to the polaron's mass, to first order, as α = 4.79 would in a round band. By direction and band, the masses run from about 0.61 to 9.4 or more, so one mass stands for them only roughly. So heavy a carrier, with so short a length, may really be a small polaron, which this model doesn't describe. The band is no ellipsoid, and by a rough estimate its warping could change the polaron's mass by over a fifth. So the polaron's mass counts as no value.", "Each band within 0.12 eV of an edge is calculated out to 0.4 Å⁻¹ from it, and interpolated smoothly between the calculated directions. The conductivity mass is from the carriers' mean squared speed in those bands, by Boltzmann's weights. Their kT is set to two fifths of the phonons' energy, so that a parabolic band's current would be carried at that energy.", "For the coupling and the range of masses, a band is taken as a parabola in each direction, which understates α and the polaron's mass where it flattens further out. Where it doesn't reach the phonons' energy, the parabola is fitted where it comes nearest to that, and is rough. In the coupling, a split-off band counts by its Boltzmann factor at 300 K, or is left out if it's over 0.04 eV away and flat in some direction. A polaron's mass is the conductivity mass times the factor that Feynman's whole solution gives for the ellipsoid that best fits its band."]}, "run_times": {"this_property": ["r²SCAN+U DFPT Γ-point phonons, permittivity and Born charges with their ground state (10 atoms, 5×5×5 k-mesh, further k-points of its own for the field's response): 88 s on 16 vCPUs (Intel Xeon).", "r²SCAN+U single point with band energies, 2 runs (10 atoms, 7×7×7 k-mesh, bands at 105 k-points): 11 to 14 s each on 16 vCPUs (Intel Xeon).", "r²SCAN+U single point with band energies, 4 runs (10 atoms, 7×7×7 k-mesh): from 18 s (bands at 7 k-points) to 20 s (bands at 8 k-points) on 4 vCPUs (Intel Xeon), summing to 78 s.", "Together these used 35 vCPU-minutes."]}}